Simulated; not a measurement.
{"formula": "PaPoO", "space_group": "P4/nmm", "property": "relaxed structure and formation energy", "method": {"name": "r²SCAN+rVV10", "program": "dft", "known_error": "On compounds of Pa to Cm in our tests, with or without rVV10, it missed over 50 measured formation enthalpies by 0.07 to 0.08 eV per atom and 147 volumes by 2.2% on average."}, "notes": ["The values with spin–orbit coupling rest on a further run, with no atom moved and the spins started along c. All the others leave it out. With Pa to Cm we haven't tested the coupling's effect on the formation energy against measurement, and it can differ much between functionals and between programs.", "The hull is built from a list of measured and predicted phases of these elements, in the same method. Most of those were relaxed by a learned potential and then loosely by DFT, which in a few left the potential's cell as it was.", "In our tests the cohesive energies of Th to Cm missed by up to 1 eV per atom.", "Without spin–orbit coupling, which lowers free atoms of Tl, Pb, Bi and Po, the cohesive energy is too high.", "The density takes Po's mass number as 209.", "The states at the Fermi level are averaged over about 0.1 eV.", "Our list of phases has no other structure of this formula, so none was compared.", "Nearly all the compounds of Po from which the hull is built are copies of like elements' compounds, so a missing competing phase is likelier than usual.", "Few compounds of Pa have been made, so a missing competing phase is likelier than usual.", "A partly filled 5f shell has several states in r²SCAN, and a calculation can end in one that is up to 0.1 eV per atom above the lowest, with another gap and another ranking of the magnetic orders. In our tests, r²SCAN's volumes for metals with moments on uranium, plutonium or americium ran from 6% too small to 15% too large.", "DFT can miss strong correlation in the 5f bands of protactinium, so the real states at the Fermi level may be quite different.", "Without a U, r²SCAN+rVV10 can turn an insulating oxide or halide with moments into a metal.", "r²SCAN+rVV10 can give a metal moments that are too large, or that the real one lacks, and can choose the wrong order."], "caution": "Some of these results are doubtful; see the notes after them.", "values": {"formation_energy_eV_per_atom": -2.345, "energy_above_hull_meV_per_atom": 0, "cohesive_energy_eV_per_atom": 6.4, "band_gap_eV": 0.0, "states_at_fermi_level_per_eV_per_atom": 0.54, "unenhanced_sommerfeld_coefficient_mJ_per_K2_per_mol_of_atoms": 1.27, "density_g_per_cm3": 10.79, "volume_Å3_per_atom": 23.4, "magnetic_order": "ferromagnetic", "kind_of_order_is_decided_in_this_method": true, "net_moment_μB_per_formula_unit": 1.0, "formation_energy_with_spin_orbit_eV_per_atom": -2.314, "band_gap_with_spin_orbit_eV": 0.0, "states_at_fermi_level_with_spin_orbit_per_eV_per_atom": 0.74, "dimensions_of_bonding": 2, "is_polar": false, "nearest_neighbours_Å": {"Pa–O": 2.36, "Pa–Po": 3.3}, "neighbours": {"Pa": "4 O at 2.36 Å, 4 Po at 3.30 Å and 4 Pa at 3.80 Å", "Po": "4 Pa at 3.30 Å", "O": "4 Pa at 2.36 Å [OPa₄ tetrahedron, angles 107 to 114°]"}, "shortest_distances_of_other_pairs_Å": {"Po–Po": 3.96}, "lowest_mixture_of_other_formulas": [{"formula": "PaO2", "space_group": "Fm-3m", "share_of_atoms": 0.5, "formation_energy_eV_per_atom": -3.884, "structure_is_from": "the Materials Project"}, {"formula": "PaPo2", "space_group": "Immm", "share_of_atoms": 0.5, "formation_energy_eV_per_atom": -0.693, "structure_is_by_analogy": true}], "energy_above_that_mixture_meV_per_atom": -56}, "structure": {"origin_choice": 2, "cell": {"a": 3.956, "c": 8.975}, "sites": [["Pa", "2c", 0.25, 0.25, 0.1431], ["Po", "2c", 0.25, 0.25, 0.6611], ["O", "2a", 0.75, 0.25, 0]], "relaxed_in": "r²SCAN+rVV10", "before_relaxation": {"source": "a guess, made by putting other elements into another crystal's structure, with its cell estimated from like compounds, by learned potentials and a fit to DFT's volumes", "left_out_as_compressed": true, "compared_with": "the relaxed cell, which is over 3% larger"}}, "notes_on_the_results": {"notes": ["DFT reaches this structure both by itself and after a learned potential has taken the relaxation's first steps. No distortion of lower symmetry was looked for, except any that an order of spins or orbitals brings, so the crystal may be unstable against one.", "Through its 4 O, Pa shares edges with 4 Pa, and corners with 4 Pa (Pa–O–Pa 114°). That count leaves out Po.", "The strongest bonds, judged by their lengths, form layers, and the shortest contact between those is Po–Po at 4.02 Å.", "The formation energy is relative to tetragonal Pa, simple cubic Po and O₂ molecules.", "The relaxed crystal is itself among the listed phases, one built by analogy with a form of UOTe.", "The moments on protactinium are the spins alone, without the orbital moment, which opposes the spin and is usually as large or larger. The real moments on protactinium, and their order, may be quite different, and in many such metals they vanish.", "Polonium and protactinium have no stable isotopes, so this crystal is radioactive.", "Spin–orbit coupling's change in the states at the Fermi level is so large that it may come from a sharp peak in the density of states, and is then unreliable."]}, "run_times": {"relaxation_and_ground_state": ["The learned potential PET-MAD, first guess at the structure, which DFT may not use (6 atoms): 12 s on 4 vCPUs (AMD EPYC).", "r²SCAN+rVV10 single point, 7 runs: from 21 s (6 atoms, 256 k-points, light settings) to 1.7 min (12 atoms, 128 k-points, spin-polarised, light settings) on 4 vCPUs (Intel Xeon), summing to 7.1 min.", "r²SCAN+rVV10 single point, 5 runs (spin-polarised): from 48 s (12 atoms, 128 k-points, light settings) to 2.4 min (24 atoms, 20 k-points) on 16 vCPUs (Intel Xeon), summing to 7.3 min.", "r²SCAN+rVV10 relaxation, 11 runs (spin-polarised): from 38 s (6 atoms, 294 k-points, 2 steps) to 34 min (24 atoms, 64 k-points, 22 steps) on 16 vCPUs, summing to 1.9 h.", "r²SCAN+rVV10 relaxation, 2 runs (6 atoms, 100 k-points, spin-polarised): 52 s (2 steps) and 3.6 min (9 steps) on 4 vCPUs (Intel Xeon).", "r²SCAN+rVV10 single point with band energies, 2 runs (6 atoms, 1,024 k-points, spin-polarised): 54 s (bands at 3 k-points) and 75 s (bands at 160 k-points) on 16 vCPUs (Intel Xeon).", "r²SCAN+rVV10 single point with density of states (6 atoms, 128 k-points, 1,024-point k-mesh for the density of states, spin-polarised): 35 s on 16 vCPUs (Intel Xeon).", "r²SCAN+rVV10+SOC single point with density of states (6 atoms, 128 k-points, 1,024-point k-mesh for the density of states): 96 s on 16 vCPUs (Intel Xeon).", "Together these used 35 vCPU-hours."]}}